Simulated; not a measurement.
{"formula": "NaAsS2", "space_group": "P2_1/c", "property": "refractive index and optical absorption", "method": {"name": "r²SCAN by independent particles, moved to HSE06's gap, without excitons, local fields, phonons or spin–orbit coupling", "program": "dft", "known_error": "In our tests on 54 crystals with direct gaps over 1.2 eV, it missed the refractive index measured below the gap by 3% on average, while Abbe numbers were about a quarter too high, and absorption near the edge was often only half the measured."}, "notes": ["The onsets share the error of HSE06's gap. In our tests on 150 semiconductors to which it gave 1 to 4 eV, HSE06 missed the measured gap by 0.3 eV on average, and was up to about 1 eV too narrow in ionic ones.", "Coordinates of k are in the reciprocal axes of the conventional cell.", "The remaining notes are on the crystal's structure and ground state.", "The gap in r²SCAN is typically 20 to 30% too narrow, by our tests."], "caution": "Some of these results are doubtful; see the notes after them.", "values": {"refractive_index_at_long_wavelengths": 2.4, "electronic_permittivity": 5.77, "refractive_index_at_589_nm": 2.71, "refractive_index_at_589_nm_by_polarisation": {"at 17° from a": 2.53, "along b": 2.69, "at 17° from c": 2.88}, "birefringence_at_long_wavelengths": 0.248, "birefringence_at_589_nm": 0.351, "abbe_number": null, "onset_of_direct_absorption_at_1_per_μm_eV": 2.23, "onset_above_band_gap_eV": 0.21, "onset_of_direct_absorption_at_10_per_μm_eV": 2.79, "direct_absorption_at_589_nm_per_μm": 0.3, "efficiency_of_an_ideal_solar_cell_0.5_μm_thick_by_direct_absorption_percent": 17.3}, "structure": {"cell": {"a": 5.855, "b": 11.526, "c": 5.608, "beta": 90.65}, "sites": [["Na", "4e", -0.0013, 0.1248, 0.2631], ["As", "4e", 0.4423, 0.1444, 0.7499], ["S", "4e", 0.0725, 0.1258, 0.7644], ["S", "4e", 0.4942, 0.6606, 0.1605]], "relaxed_in": "r²SCAN", "starting_structure": "a measured one from the Crystallography Open Database"}, "ground_state": {"method": "r²SCAN", "program": "dft", "energy_above_hull_meV_per_atom": 0, "magnetic_order": "none"}, "notes_on_the_results": {"notes": ["Every transition is moved up by 0.46 eV, which makes the least direct gap 2.02 eV, as in HSE06. That is also its band gap.", "The transition across r²SCAN's least direct gap, at the zone-boundary point k = (0.5, 0, 0), is forbidden or nearly so: its Kane energy 2|p|²/m is under 0.01 eV. The first transition at that point whose mean Kane energy is 1 eV or more lies 2.13 eV higher.", "Some polarisation reaches 1 per μm at 2.18 eV, and at 2.48 eV all of them do, a spread of 0.30 eV. The first polarisation lies along b and the last at 36° from c, 90° apart.", "Up to 9 eV, the mean ε₂, smoothed, has peaks of 5.3 at 4.2 eV, 6.5 at 5.5 eV, 5.7 at 7.2 eV and 6.2 at 8.3 eV.", "Light of 589 nm lies above the direct gap, so the index there is the real part of a complex one, which we haven't tested and which can change fast with the wavelength. The mean index rises by 0.2453 from 656 to 486 nm, for an Abbe number of 7.0, which doesn't count, since the crystal absorbs at or near those wavelengths.", "Sunlight (AM1.5G) offers 14.2 mA/cm² above the band gap of 2.02 eV, of which a film 500 nm thick on a mirror, with no reflection at its front, absorbs 11.0. With only the radiative loss of a perfect absorber with that gap, a film's efficiency would be 17.3%."]}, "run_times": {"this_property": ["HSE06 single point with band energies (16 atoms, 24 k-points, bands at 5 k-points): 62 s on 16 vCPUs (AMD EPYC).", "r²SCAN single point with independent-particle optics, 2 runs (16 atoms, 48 k-points): 12 s (1 k-point for the optics, 28 empty bands) and 5.4 min (70 empty bands) on 4 vCPUs (AMD EPYC).", "Together these used 39 vCPU-minutes."]}}